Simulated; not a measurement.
{"formula": "Mg2NbMoO6", "space_group": "R3", "property": "band gap and magnetic moments under pressure", "method": {"name": "r²SCAN+U (U = 2.7 eV on Mo), from cells of slightly less and more volume with the shape and atoms relaxed, at 0 K", "program": "our DFT code", "known_error": "In our tests of r²SCAN on nine mostly stiff crystals without moments, the gap's dE/d ln V was on average 1.0 eV from the measured one and its dE/dP 7 meV per GPa, though a soft crystal's error per GPa can be many times that, and those tests say nothing of a magnet's slopes."}, "notes": ["The remaining notes are on the crystal's structure and ground state.", "In r²SCAN+U, our DFT code puts Mo₂O₃, of which our lists have no measured sample, 0.2 eV per Mo below a mixture of Mo and MoO₂, with the metal at its fitted energy. VASP, whose U acts on other orbitals, puts it 0.1 eV above. So the energy of a reaction in which trivalent Mo changes its valence is unsure by a few tenths of an eV per Mo, which can bear on the energy above the hull.", "The gap in r²SCAN+U may be too narrow, but a U on Mo or W can also open a gap in a crystal that is really a metal.", "r²SCAN+U can choose the wrong magnetic order, or give one to a crystal that really has none."], "structure": {"cell": {"a": 5.221, "c": 14.099}, "sites": [["Mg", "3a", 0, 0, 0], ["Mg", "3a", 0, 0, 0.4951], ["Nb", "3a", 0, 0, 0.2046], ["Mo", "3a", 0, 0, 0.7033], ["O", "9b", 0.0283, 0.3408, 0.2715], ["O", "9b", 0.0401, 0.6699, 0.7758]], "relaxed_in": "r²SCAN+U (U = 2.7 eV on Mo)", "starting_structure": "a calculated one from the Alexandria database"}, "values": {"gap_slope_with_pressure_meV_per_GPa": -8.0, "gap_slope_with_log_volume_eV": 1.44, "least_direct_gap_slope_with_log_volume_eV": 1.06, "log_moment_slope_with_log_volume": 0.15, "hydrostatic_bulk_modulus_GPa": 180}, "ground_state": {"method": "r²SCAN+U", "program": "our DFT code", "energy_above_hull_meV_per_atom": 30, "band_gap_eV": 2.5, "magnetic_order": "antiferromagnetic"}, "notes_on_the_results": {"notes": ["With 2% less and more volume (steps of 0.02 in ln V), and the shape and atoms relaxed, in the same magnetic order, the pressure changes by +3.74 and −3.46 GPa, which is a bulk modulus of 180 GPa. Each 1% of volume changes a by 0.31% and c by 0.38%.", "The r²SCAN+U gap changes by −31 meV when squeezed and by +26 meV when stretched, so dE/d ln V is 1.44 eV and dE/dP is −8.0 meV per GPa.", "The least direct gap changes by −21 meV when squeezed and by +22 meV when stretched, so its dE/d ln V is 1.06 eV and its dE/dP is −5.9 meV per GPa.", "The integral of the spin density's size, which is 0.30 μB per atom, changes by −0.30% when squeezed and by +0.31% when stretched, so d ln m/d ln V is 0.15."]}, "run_times": {"this_property": ["Our DFT code, r²SCAN+U relaxation in a fixed cell, 5 runs (20 atoms, 196 k-points, spin-polarised): from 28 s (4 steps) to 43 s (6 steps) on 16 vCPUs (AMD EPYC), summing to 2.8 min.", "Our DFT code, r²SCAN+U single point with band energies, 3 runs (20 atoms, 196 k-points, bands at 30 k-points, spin-polarised): 20 to 23 s each on 16 vCPUs (AMD EPYC), summing to 63 s.", "Together these used 61 vCPU-minutes."]}}